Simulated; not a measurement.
{"formula": "ZrTi2", "space_group": "Cmcm", "property": "orbital make-up of the electronic states", "method": {"name": "r²SCAN, with Löwdin's projections of the states", "program": "our DFT code", "known_error": "In our tests on 61 crystals, our DFT code and VASP agreed within 0.05 eV on a centre and 1 point on a share nine times in ten, but another choice of orbitals often changes a share by 10 to 60% of itself, and typically moves a centre by 0.1 eV, or by 0.3 for an early metal's d and 0.7 for a metal's p."}, "notes": ["Our DFT code projects the states on free atoms' orbitals, made orthogonal by Löwdin's method, and our own script averages over energy, so counts and shares are approximate.", "A shell's centre is the mean energy of the middle 80% of its filled states, over all its element's atoms, and its marks are the means around their 10% and 90% points. Its count includes its share of the bonds, so a formally empty shell has one too.", "Energies are from the Fermi level, and states are counted down to −17 eV. A shell may have gaps between its marks, so its centre is a mean and needn't be a level. Weight in a distant band can pull a mark far out, and the centre too.", "Densities of states are of both spins, and are converged to about 5%, except beside narrow peaks and in dips. Those at the Fermi level are averaged over about 0.1 eV, so beside a steep edge they take in its tail.", "The rest of the states lies in shells that aren't named, such as most elements' outer s, or in no orbital, as between the atoms. Most metals' empty p shells aren't projected on, so their neighbours' counts and shares take in part of that weight."], "caution": "The crystal's structure or ground state is in some doubt; see the notes after the results.", "values": {"filled_shells": {"Zr 4d": {"electrons_per_atom": 3.3, "centre_eV": -1.59, "lower_mark_eV": -2.9, "upper_mark_eV": -0.5}, "Ti 3d": {"electrons_per_atom": 2.9, "centre_eV": -1.27, "lower_mark_eV": -2.5, "upper_mark_eV": -0.3}}, "states_at_the_fermi_level_per_eV_per_atom": 0.88, "mean_states_per_eV_per_atom_in_ranges_from_the_fermi_level": {"−1.5 to 0 eV": 1.24, "−0.3 to 0 eV": 0.99, "0 to 0.3 eV": 1.28, "0 to 1.5 eV": 1.69}, "shares_at_the_fermi_level_percent": {"Ti 3d": 65, "Zr 4d": 24, "the rest": 11}, "states_at_the_fermi_level_per_eV_per_atom_of_its_element": {"Zr 4d": 0.63, "Ti 3d": 0.87}}, "structure": {"cell": {"a": 9.351, "b": 5.201, "c": 4.795}, "sites": [["Zr", "4c", 0, 0.1959, 0.25], ["Ti", "8g", 0.1775, 0.6692, 0.25]], "relaxed_in": "r²SCAN", "starting_structure": "a calculated one from the Open Quantum Materials Database"}, "ground_state": {"method": "r²SCAN", "program": "our DFT code", "energy_above_hull_meV_per_atom": 47, "magnetic_order": "antiferromagnetic", "kind_of_order_is_decided_in_this_method": false}, "notes_on_the_results": {"notes": ["Within 1.5 eV of the Fermi level the density of states, per eV and atom and averaged over about 0.1 eV, is highest (2.35) at +1.15 eV. Within 1.5 eV of the Fermi level it is lowest (0.83) at −0.40 eV.", "The remaining notes are on the crystal's structure and ground state.", "Another structure of this formula, one from the Materials Project in space group P6/mmm, lies 15 meV per atom below the crystal.", "The magnetic order is undecided, since the lowest states are too close to rank with confidence. DFT often gives a metal weak moments that the real one lacks, so this one's may not be real."]}, "run_times": {"this_property": ["Our DFT code, r²SCAN single point with density of states (6 atoms, 8×8×8 k-mesh, 3,150-point k-mesh for the density of states, spin-polarised): 71 s on 16 vCPUs (AMD EPYC)."]}}